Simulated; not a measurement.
{"formula": "BaMnV2O8", "space_group": "C2/m", "property": "magnetocrystalline anisotropy and orbital moments", "method": {"name": "r²SCAN with spin–orbit coupling, in the projected form, by second variation", "program": "dft", "known_error": "On insulators with first-row d³ or high-spin d⁵ ions in our tests, it missed the measured anisotropy by up to 0.35 meV per magnetic atom. On eight of those in the DFT code, second variation missed by up to 0.13 meV, which was half of that crystal's measured value, and gave the wrong sign for one with a tiny anisotropy. r²SCAN has no unique form for spins that can tilt. On 60 random magnets with small cells, in the DFT code but with older PAW data and coarser k-meshes, the spin–orbit part in its multicollinear form, which we trust less, differed from the projected form's by a median of 21%, and had the other sign for 6. In the projected form, second variation came within 10% of self-consistent runs for 56 of the 58 of those that had both."}, "notes": ["These values belong to the calculated collinear order, which may well not be the real one, and another order would have others.", "The anisotropy is for 0 K, and includes the dipolar energy. We haven't tested the orbital moments against measurements.", "The remaining notes are on the crystal's structure and ground state.", "In our tests on oxides, the gap in r²SCAN with a U missed measured ones by 0.5 eV on average, and was about as often too wide as too narrow.", "r²SCAN+U can choose the wrong magnetic order, or give one to a crystal that really has none."], "caution": "Some of these results are doubtful; see the notes after them.", "structure": {"cell": {"a": 8.49, "b": 5.486, "c": 7.532, "beta": 94.38}, "sites": [["Ba", "2a", 0, 0, 0], ["Mn", "2c", 0, 0, 0.5], ["V", "4i", 0.3724, 0, 0.6981], ["O", "4i", 0.2191, 0, 0.5411], ["O", "4i", 0.3159, 0, 0.9039], ["O", "8j", 0.0125, 0.2382, 0.3203]], "relaxed_in": "r²SCAN+U (U = 1.7 eV on Mn and 1 eV on V)", "starting_structure": "a calculated one, made by putting other elements into a structure from the Materials Project or the Crystallography Open Database and relaxing it with the learned potential PET-OMat"}, "values": {"anisotropy_constant_MJ_per_m3": 0.015, "anisotropy_energy_meV_per_magnetic_atom": 0.016, "easy_axis": "[−0.47 0 1]", "hard_axis": "b", "direction_is_clear_of_the_known_error": false, "spin_magnetisation_T": 0.2, "orbital_moments_μB": {"spins along [−0.47 0 1]": {"Mn": -0.017}, "spins along [302]": {"Mn": -0.017}}}, "ground_state": {"method": "r²SCAN+U", "program": "dft", "energy_above_hull_meV_per_atom": 0, "magnetic_order": "ferromagnetic", "kind_of_order_is_decided_in_this_method": false}, "notes_on_the_results": {"notes": ["Spin–orbit coupling is added to the collinear state by second variation. In r²SCAN the spin moments within atomic spheres are Mn 2.45, V 0.03 μB. This calculation leaves out the U, so its moments and gap differ from the ground state's. Without spin–orbit coupling, and on a rough k-mesh, the gap is about 2.3 eV.", "The easiest direction comes out as [−0.47 0 1]. Spins along [302] cost 0.0158 meV per magnetic atom more, and along b, the hardest, 0.0350. The barrier between the first two is K = 0.0145 MJ/m³, to within about 0.0001 from the k-points and their smearing. K is less than semilocal functionals usually miss by in an insulator, so which direction is easier isn't settled.", "In meV per magnetic atom, the energy along [302] less that along [−0.47 0 1] is made of +0.0192 from spin–orbit coupling in second variation and −0.0034 from the dipolar fields between the atoms (without a sample's shape). Half the change in each element's spin–orbit energy is Ba −0.0065, Mn +0.0109, V +0.0152, O +0.0000. That splits what two elements cause together equally between them, and would add up to the first part if second order were exact.", "Orbital moments are means over a site's atoms, projected on orthogonalised (Löwdin) atomic orbitals, in second variation, and positive where parallel to the atom's spin.", "The anisotropy field 2|K|/M would be 0.182 T and the hardness 0.68, but no field, magnetic hardness or energy product is given as a value, since K's sign isn't settled.", "The dipolar part is summed over the spin density of the run without spin–orbit coupling. It leaves out each atom's field on itself, taking an atom to be all the points that lie nearest to it. With touching spheres as the atoms, it would be −0.0027 meV per magnetic atom, in place of −0.0034.", "In its projected form, r²SCAN sees the spin density only along the direction that is being tested, so a tilt of the spins away from that direction has no exchange field.", "The finest k-mesh has 504 points, with a smearing of 0.05 eV. The directions are compared by their free energies at that smearing. The PAW data and the cutoff, of 594 eV, are the defaults of the DFT code.", "The remaining notes are on the crystal's structure and ground state.", "The magnetic order is undecided, since the lowest states are too close to rank with confidence.", "The gap depends on the order: in r²SCAN+U and on the same k-points, another state, with opposed spins and no net moment, has a gap that is 0.08 eV wider."]}, "run_times": {"this_property": ["r²SCAN single point (12 atoms, 63 k-points, spin-polarised): 29 s on 4 vCPUs (Intel Xeon).", "NumPy and SciPy, dipolar sum over the spin density: 14 s on 4 vCPUs (Intel Xeon).", "r²SCAN single point with force-theorem magnetic anisotropy, continued from the converged state (12 atoms, 63 k-points, 504-point k-mesh for the non-self-consistent bands, spin-polarised): 4.5 min on 4 vCPUs (Intel Xeon).", "Together these used 21 vCPU-minutes."]}}